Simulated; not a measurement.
{"formula": "Mn2IrO6", "space_group": "Pnnm", "property": "plasma frequency and Fermi velocity", "method": {"name": "r²SCAN+U (U = 1.7 eV on Mn)", "program": "The DFT code and BoltzTraP2 26.3.1", "known_error": "In our tests on 28 metals, its plasma frequencies missed the measured ones by 13% in the median and were mostly too high, most of all in the magnets Fe and FeSn, at 1.7 and 2.6 times the measured."}, "notes": ["BoltzTraP2 interpolated the bands from 3536 irreducible k-points. The sums over the Fermi surface are at 300 K, without spin–orbit coupling. The plasma frequency is Drude's, unscreened. All electrons are taken to have one mean free path λ, which isn't calculated. Correlations that make electrons heavier are left out.", "These figures depend on the U, and this method can leave a real Mott insulator metallic.", "These are the figures of the magnetic order that is given, and can change much with that order.", "The remaining notes are on the crystal's structure and ground state.", "The magnetic orders were compared without spin–orbit coupling, which is strong on Ir, and can change which is lowest.", "r²SCAN+U can choose the wrong magnetic order, or give one to a crystal that really has none."], "caution": "Some of these results are doubtful; see the notes after them.", "structure": {"cell": {"a": 4.366, "b": 5.07, "c": 8.321}, "sites": [["Mn", "4e", 0, 0, 0.1806], ["Ir", "2c", 0, 0.5, 0], ["O", "4g", 0.2152, 0.1535, 0], ["O", "8h", 0.2367, 0.6783, 0.1674]], "relaxed_in": "r²SCAN+U (U = 1.7 eV on Mn)", "starting_structure": "a calculated one from the Alexandria database"}, "values": {"plasma_frequency_eV": 0.3, "rms_fermi_velocity_1e5_m_per_s": 1.18, "resistivity_times_mean_free_path_1e-16_ohm_m2": 734, "lowest_plasma_frequency_eV": 0.29, "highest_plasma_frequency_eV": 0.31, "resistivity_times_mean_free_path_along_best_axis_1e-16_ohm_m2": 718, "resistivity_times_mean_free_path_along_worst_axis_1e-16_ohm_m2": 743, "spin_polarisation_of_current_percent": 99}, "ground_state": {"method": "r²SCAN+U", "program": "dft", "energy_above_hull_meV_per_atom": 74, "magnetic_order": "ferrimagnetic"}, "notes_on_the_results": {"notes": ["The plasma frequency is 0.31 eV along a, 0.30 along c and 0.29 along b, with a root mean square of 0.30.", "The resistivity times λ is 718 × 10⁻¹⁶ Ω m² along a, 742 along c and 743 along b, with a harmonic mean of 734.", "The mean plasma frequency is 0.30 eV for the majority spin and 0.02 eV for the minority spin, which add in squares. In these sums the two spins have 0.02 and 0.00 states per eV and atom. With one relaxation time, the current's spin polarisation is 99%, in favour of the majority spin.", "In this method it has few carriers, whose number rests on a slight overlap of the bands, so these figures are only rough.", "The remaining notes are on the crystal's structure and ground state.", "The gap depends on the magnetic order: on the k-points of the final runs in r²SCAN+U, an order with opposed spins at +10.8 meV per Mn or Ir atom has a gap of about 0.5 eV, where the given order has none.", "The crystal comes out as a metal with its U, which suits insulators: a U favours moments, and an order of charges or orbitals that would open a gap can be missed.", "Spin–orbit coupling takes the ground state's density of states at the Fermi level from 0.04 to 0.16 per eV per atom."]}, "run_times": {"this_property": ["r²SCAN+U single point with band energies, 20 runs (18 atoms, 550 k-points, spin-polarised): from 17 s (bands at 80 k-points) to 2.1 min (bands at 320 k-points) on 16 vCPUs, summing to 20 min.", "BoltzTraP2, band interpolation and Boltzmann transport, 4 runs (18 atoms, 10 bands): from 3 s (80 irreducible k-points) to 10 s (1,254 irreducible k-points) on 4 vCPUs (AMD EPYC), summing to 20 s.", "BoltzTraP2, band interpolation and Boltzmann transport (18 atoms, 10 bands, 3,536 irreducible k-points): 38 s on 32 vCPUs (AMD EPYC).", "Together these used 5.6 vCPU-hours."]}}